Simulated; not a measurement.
{"formula": "Ba3Zn3(TeO6)(PO4)2", "space_group": "P321", "property": "surface energy and band edges", "of": {"face": "(0 2 -2 1)", "terminations": ["Zn, with O at 0.24 Å beneath it as cut", "O, with O at 0.08 Å, O at 0.18 Å and O at 0.46 Å beneath it as cut"]}, "method": {"name": "r²SCAN on a slab", "program": "dft"}, "notes": ["The cut breaks 9.1 Ba–O (2.65 to 2.99 Å), 3.7 Zn–O (1.89 to 2.04 Å) and 1.8 Te–O (1.93 Å) bonds per nm², for the two new faces together.", "The slab's two sides differ, so its energy and stress are their means, and any pair of numbers is in the order of the terminations.", "The slab is bare and stoichiometric. A learned potential (PET-OMat) chose its cut.", "The values leave out spin–orbit coupling.", "The remaining notes are on the crystal's structure and ground state.", "The gap in r²SCAN is typically 20 to 30% too narrow, by our tests."], "caution": "Some of these results are doubtful; see the notes after them.", "values": {"mean_surface_energy_J_per_m2": null, "ionisation_energy_eV": null, "electron_affinity_eV": null}, "structure": {"cell": {"a": 8.486, "c": 5.294}, "sites": [["Ba", "3e", 0.438, 0, 0], ["Zn", "3f", 0.7657, 0, 0.5], ["P", "2d", "1/3", "2/3", 0.535], ["Te", "1a", 0, 0, 0], ["O", "2d", "1/3", "2/3", 0.2463], ["O", "6g", 0.0982, 0.2164, 0.207], ["O", "6g", 0.1879, 0.7069, 0.645]], "relaxed_in": "r²SCAN", "starting_structure": "a measured one from the Crystallography Open Database", "slab": {"atoms": 138, "thickness_A": 18.1, "surface_cell": {"a": 8.49, "b": 13.57, "gamma": 108.2}}}, "ground_state": {"method": "r²SCAN", "program": "dft", "energy_above_hull_meV_per_atom": 0, "magnetic_order": "none"}, "notes_on_the_results": {"notes": ["As cut, the slab has an electric field inside, from a polar cut or from charge that passes between its sides, and it wasn't relaxed. Another termination of this face needn't have one. Such a field tilts a slab's levels, and makes its energy depend on its thickness. So its figures are unreliable, and none is given as a value."], "on_the_method": {"known_error": "None applies, since it gives no value."}}, "run_times": {"this_property": ["The learned potential PET-OMat, first guess at the structure, which DFT may not use (23 atoms): 15 s on 4 vCPUs (AMD EPYC).", "The learned potential PET-OMat, screening and relaxations of candidate slabs, 6 runs: from 10 s (at most 128 atoms) to 8.2 min (at most 128 atoms, 13 faces) on 16 vCPUs, summing to 22 min.", "r²SCAN relaxation in a fixed cell, 2 runs (8 k-points, cell with vacuum): 34 s (46 atoms, 6 steps) and 47 s (69 atoms, 5 steps) on 16 vCPUs (AMD EPYC).", "r²SCAN single point, 12 runs: from 23 s (46 atoms, 12 k-points, cell with vacuum) to 24 min (207 atoms, 22 k-points, cell with vacuum) on 16 vCPUs (AMD EPYC), summing to 64 min.", "r²SCAN single point, 6 runs: from 27 s (23 atoms, 36 k-points) to 44 s (46 atoms, 6 k-points, cell with vacuum) on 4 vCPUs (AMD EPYC), summing to 3.4 min.", "r²SCAN single point with band energies (69 atoms, 12 k-points, bands at 22 k-points, cell with vacuum): 79 s on 16 vCPUs (AMD EPYC).", "r²SCAN single point with band energies, 2 runs (23 atoms, bands at 1 k-point): 14 s (18 k-points) and 16 s (36 k-points) on 4 vCPUs (AMD EPYC).", "HSE06 single point with band energies (23 atoms, 18 k-points, bands at 1 k-point): 20 s on 16 vCPUs (AMD EPYC).", "HSE06 single point (46 atoms, 6 k-points, cell with vacuum): 72 s on 16 vCPUs (AMD EPYC).", "Together these used 24 vCPU-hours.", "These runs were for 5 cuts of its faces together."]}}